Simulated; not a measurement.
{"formula": "MgMnPt2", "space_group": "P4/mmm", "property": "magnetic ground state among collinear orders", "method": {"name": "r²SCAN", "program": "dft", "known_error": "On metals of V to Ni other than oxides and halides in our tests, it told rightly whether a magnet has a net moment or is an antiferromagnet in 82 of 96, made strong magnets' net moments 14% too large on average, and gave moments to 13 of 22 that have no magnetic order. Its competing phases and elements may have used any of our builds. Put on one zero, their energies agreed within 0.13 meV per atom in nine of ten, but about one magnetic run in fifty ended in another state."}, "notes": ["The moments are spins alone, and a site's is that within a sphere whose radius is about 0.4 of its atom's shortest bond.", "The values with spin–orbit coupling rest on a further run, with no atom moved and the spins started along c. All the others leave it out.", "Plain r²SCAN's moments in the antiferromagnetic metals that we tested were about right where the measured ones are large, but 1 to 2 μB too high where those are about 2 μB or less. Plain r²SCAN also gives moments, small or large, to many metals that have no magnetic order."], "caution": "Some of these results are doubtful; see the notes after them.", "values": {"magnetic_order": "antiferromagnetic", "kind_of_order_is_decided_in_this_method": true, "net_moment_μB_per_formula_unit": 0.0, "site_moments_μB": {"Mn": [4.09, -4.09]}, "with_spin_orbit": {"sizes_of_spin_moments_μB": {"Mn": 4.08}}, "without_it_on_the_same_k_points": {"sizes_of_spin_moments_μB": {"Mn": 4.09}}, "list_of_orders": [{"order": "the ground state's order (spins opposed in none of the Mn–Mn pairs at 3.53 Å and all at 4.15 Å)", "energy_meV_per_magnetic_atom": -46}, {"order": "spins opposed in none of the Mn–Mn pairs at 3.53 Å and half at 4.15 Å", "energy_meV_per_magnetic_atom": -2.2}, {"order": "parallel spins", "energy_meV_per_magnetic_atom": 0}, {"order": "spins opposed in all of the Mn–Mn pairs at 3.53 Å and none at 4.15 Å", "energy_meV_per_magnetic_atom": 4.3}]}, "structure": {"cell": {"a": 4.134, "c": 3.542}, "sites": [["Mg", "1a", 0, 0, 0], ["Mn", "1c", 0.5, 0.5, 0], ["Pt", "2e", 0, 0.5, 0.5]], "relaxed_in": "r²SCAN", "starting_structure": "a calculated one from the Alexandria database"}, "ground_state": {"method": "r²SCAN", "program": "dft", "energy_above_hull_meV_per_atom": 24}, "notes_on_the_results": {"notes": ["By their coarse meshes of k-points, the list's energies can be several meV off.", "Spins are parallel out to 3.54 Å, and opposed in all of the Mn–Mn pairs at 4.13 Å and in all at 5.44 Å. The spins form alternating (110) layers, 2.9 Å apart.", "This is the lowest state found from nine collinear starts. The list's distances and energies, per Mn, are from rougher runs with fewer k-points, on the structure relaxed from parallel spins. With the two compared states relaxed and with the full k-points, this state lies 41 meV per Mn below parallel spins. The list leaves out further states, from +11.7 up."]}}